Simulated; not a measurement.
{"formula": "ZrCrP", "space_group": "P4/nmm", "property": "plasma frequency and Fermi velocity", "method": {"name": "r²SCAN", "program": "The DFT code and BoltzTraP2 26.3.1", "known_error": "In our tests on 28 metals, its plasma frequencies missed the measured ones by 13% in the median and were mostly too high, most of all in the magnets Fe and FeSn, at 1.7 and 2.6 times the measured."}, "notes": ["BoltzTraP2 interpolated the bands from 500 irreducible k-points. The sums over the Fermi surface are at 300 K, without spin–orbit coupling. The plasma frequency is Drude's, unscreened. All electrons are taken to have one mean free path λ, which isn't calculated. Correlations that make electrons heavier are left out.", "These are the figures of the magnetic order that is given, and can change much with that order.", "The remaining notes are on the crystal's structure and ground state.", "r²SCAN puts the magnetic metals Cr, Fe and Co too low in energy beside many of their compounds, so one that has been made can seem unstable, most of all where that element is among its competing phases.", "r²SCAN can give a metal moments that are too large, or that the real one lacks, and can choose the wrong order.", "r²SCAN's large moments on Cr made several metals' volumes over 5% too large in our tests."], "caution": "The crystal's structure or ground state is in some doubt; see the notes after the results.", "structure": {"origin_choice": 2, "cell": {"a": 3.669, "c": 6.879}, "sites": [["Zr", "2c", 0.25, 0.25, 0.3503], ["Cr", "2a", 0.75, 0.25, 0], ["P", "2c", 0.25, 0.25, 0.7556]], "relaxed_in": "r²SCAN", "starting_structure": "a calculated one from the Alexandria database"}, "values": {"plasma_frequency_eV": 2.21, "rms_fermi_velocity_1e5_m_per_s": 2.42, "resistivity_times_mean_free_path_1e-16_ohm_m2": 27.5, "lowest_plasma_frequency_eV": 2.15, "highest_plasma_frequency_eV": 2.31, "resistivity_times_mean_free_path_along_best_axis_1e-16_ohm_m2": 21.5, "resistivity_times_mean_free_path_along_worst_axis_1e-16_ohm_m2": 32.0}, "ground_state": {"method": "r²SCAN", "program": "dft", "energy_above_hull_meV_per_atom": 33, "magnetic_order": "antiferromagnetic"}, "notes_on_the_results": {"notes": ["The plasma frequency is 2.15 eV in the ab plane and 2.31 along c, with a root mean square of 2.21. On their own k-mesh, these sums have 0.49 states per eV and atom at the Fermi level.", "The resistivity times λ is 32.0 × 10⁻¹⁶ Ω m² in the ab plane and 21.5 along c, with a harmonic mean of 27.5.", "The remaining notes are on the crystal's structure and ground state.", "The crystal's relaxation began in space group C2/m with 6 atoms in the primitive cell, and ended within 0.03 Å of the higher symmetry of space group P4/nmm.", "Another structure of this formula, one from the Materials Project in space group Pnma, lies 12 meV per atom below the crystal."]}, "run_times": {"this_property": ["r²SCAN single point with band energies (6 atoms, 968 k-points, bands at 90 k-points, spin-polarised): 26 s on 4 vCPUs (AMD EPYC).", "r²SCAN single point with band energies, 4 runs (6 atoms, 968 k-points, spin-polarised): from 11 s (bands at 216 k-points) to 19 s (bands at 320 k-points) on 16 vCPUs, summing to 62 s.", "BoltzTraP2, band interpolation and Boltzmann transport, 3 runs (6 atoms, 8 bands): from 5 s (216 irreducible k-points) to 6 s (500 irreducible k-points) on 4 vCPUs (AMD EPYC), summing to 17 s.", "Together these used 19 vCPU-minutes."]}}